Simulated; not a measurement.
{"property": "migration barrier of a dopant or an impurity", "host": "TiO2", "host_structure": "anatase", "guest": "B", "defect": "interstitial B", "charge": 3, "unpaired_electrons": 0, "choice_of_charge": "A rough first look in r²SCAN tried the charges +3, +1 and −1, and set aside +1 and −1, for which it had no lowest form that held its carriers. This one was taken as the only one left. It needn't be the stable one at a given Fermi level.", "definition": "The highest point of the lowest path that was found on which the guest can travel without end in at least one direction, counted from the defect's lowest form (a form is a relaxed local minimum), at a fixed charge and spin. As for diffusion in equilibrium, the path needn't pass through that form, though a guest that starts there has to get out of it first. The guest may take a host atom's site while that atom stays beside it (within 3.3 Å for the lowest form, unless the path has a lower one, and about 4.7 Å on the way, or 0.3 Å more in the larger cell). It leaves out the energy to form the defect, and any trapping at others.", "method": "Plane-wave PAW DFT in our DFT code, on the host's r²SCAN lattice, with the supercell fixed and all atoms free. Forms were relaxed from many starts and joined by climbing-image elastic bands, in r²SCAN at 420 eV, in 96 sites with one mean-value k-point. The search then went on from its low forms and hops in 216 sites with one mean-value k-point. In all it took 95 relaxations and 80 bands in r²SCAN. r²SCAN's barrier is from single points on the deciding structures, at 520 eV with 2×2×2 k-points. HSE06's adds to each of those the change from r²SCAN to HSE06 in the 96-site cell, where both relaxed the forms and the bands. HSE06 had no search of its own. The barrier has no spin polarisation. Single points at 420 eV, with the searches' k-points, then tested the lowest form and the highest saddle against r²SCAN's triplet and, if that lay under 2.5 eV above, against a start with opposite spins. Warnings about magnetism can come from those. A charged cell has a uniform background, and no correction, which would nearly cancel in a barrier. There is no zero-point, thermal, spin–orbit or added dispersion term.", "known_errors": "Against measured barriers of interstitials, r²SCAN missed 13 in covalent semiconductors, mostly silicon, by 0.11 eV on average (at worst 0.75 too low); 5 of H, Li and He in TiO₂, SnO₂ and In₂O₃ by 0.42 eV on average (at worst 1.15 too low); and 10 loosely measured ones, most in nitrides, by 0.43 eV on average (at worst 1.15 too low). HSE06 did about as well. None was of a halogen or in HfO₂, ZrO₂ or Al₂O₃, and a measured barrier can include trapping or be along a harder direction. The search can miss a lower form or path. A second one, with other random starts and twice the effort, moved 3 of 97 barriers by over 0.1 eV. VASP, on the same structures, came within 0.02 eV of 18 r²SCAN barriers of closed-shell defects in hosts with a gap, on average, and 0.11 at worst.", "migration_barrier_eV": {"r2SCAN": 1.16, "HSE06": 1.02}, "r2SCAN_barrier_is_for_travel": "in all three dimensions", "directions": {"about": "These are r²SCAN's as relaxed, and those by extent count from form A. Directions and planes are in the conventional cell, and stand for their equivalents, which together may span more dimensions than one path does. All but the lowest had a lighter search, and so are upper bounds.", "r2SCAN_barriers_by_extent_of_travel_eV": {"in all three dimensions": 1.16}}, "path": {"about": "Structures and energies here are r²SCAN's as relaxed, before the final single points, and energies count from form A. A letter stands for all of a form's copies by symmetry, and a hop may be taken either way. Up to five of the lowest forms are listed, with those on the path. Other atoms than those named may lie well off their sites.", "forms": {"A": {"r2SCAN_energy_eV": 0.0, "is": "B between the sites. Nearest to the guest are 3 O at 1.37 to 1.39 Å."}, "B": {"r2SCAN_energy_eV": 0.27, "is": "B between the sites. Nearest to the guest are 4 O at 1.48 to 1.51 Å."}, "C": {"r2SCAN_energy_eV": 0.5, "is": "B between the sites. Nearest to the guest are 4 O at 1.49 to 1.50 Å."}, "D": {"r2SCAN_energy_eV": 0.58, "is": "B between the sites. Nearest to the guest are 4 O at 1.47 to 1.50 Å."}, "E": {"r2SCAN_energy_eV": 0.59, "is": "B between the sites. Nearest to the guest are 3 O at 1.36 to 1.42 Å."}}, "hops": [{"hop": 1, "between": ["B", "A"], "largest_moves": "O by 0.9 Å and B by 0.5 Å", "r2SCAN_energies_along_it_eV": [0.27, 0.55, 0.36, 0.1, 0.0]}, {"hop": 2, "between": ["E", "B"], "largest_moves": "B by 0.5 Å and O by 0.5 Å", "r2SCAN_energies_along_it_eV": [0.59, 0.65, 0.58, 0.33, 0.27]}, {"hop": 3, "between": ["E", "E"], "largest_moves": "B by 1.4 Å", "r2SCAN_energies_along_it_eV": [0.59, 0.8, 1.16, 0.95, 0.72, 0.59], "is_the_highest": true}], "a_sequence_of_hops_that_repeats": [1, 2, 3, 2, 1], "at_the_highest_saddle": "Nearest to the guest are 4 O at 1.41 to 1.64 Å."}, "r2SCAN_as_relaxed_by_sites_in_the_supercell_eV": {"96": 1.22, "216": 1.16, "96, for the larger cell's form and saddle": 1.21}, "structures": {"about": "The cells are the host's r²SCAN ones. The atoms are those within 4.5 Å of the guest, in Å from it, as r²SCAN relaxed them. The saddle needn't lie beside the lowest form.", "space_group": "I4_1/amd (141)", "conventional_cell_ang": [[3.778, 0.0, 0.0], [0.0, 3.778, 0.0], [0.0, 0.0, 9.583]], "supercell_ang": [[0.0, 11.334, -9.583], [-11.334, 0.0, -9.583], [-11.334, 0.0, 9.583]], "lowest_form": ["B 0.00 0.00 0.00", "O -1.27 -0.49 0.18", "O 1.27 -0.49 0.18", "O 0.00 1.33 -0.39", "Ti 2.05 1.57 -0.12", "Ti -2.05 1.57 -0.12", "O 0.00 -2.65 -0.58", "O 0.00 -0.44 2.73", "O 0.00 -0.49 -2.89", "Ti 0.00 1.44 -2.63", "O 1.97 1.36 1.81", "O -1.97 1.36 1.81", "Ti 1.90 -0.49 2.40", "Ti -1.91 -0.49 2.40", "Ti -1.87 -2.50 -0.14", "Ti 1.87 -2.50 -0.14", "O -1.87 1.45 -2.07", "O 1.87 1.45 -2.07", "Ti 0.00 -2.42 -2.54", "O 1.94 -2.31 1.81", "O -1.94 -2.31 1.81", "O -1.88 -2.38 -2.12", "O 1.88 -2.38 -2.12", "O -1.91 3.33 0.26", "O 1.91 3.33 0.26", "O 3.80 1.30 -0.50", "O -3.80 1.30 -0.50", "O 0.00 3.22 2.66", "O 3.74 -2.25 -0.50", "O -3.74 -2.25 -0.50", "O 0.00 3.33 -2.91", "Ti 1.90 3.32 2.31", "Ti -1.90 3.32 2.31"], "highest_saddle": ["B 0.00 0.00 0.00", "O -0.58 0.70 -1.07", "O -0.58 -0.76 1.03", "O 1.11 0.84 0.67", "O 1.14 -0.92 -0.74", "Ti 1.55 -1.15 1.27", "Ti 1.55 1.05 -1.36", "O -2.64 0.92 0.76", "O -2.63 -1.00 -0.85", "Ti -2.56 -1.01 1.09", "Ti -2.56 0.93 -1.18", "O -0.59 2.78 1.54", "O 1.40 2.81 -0.85", "O 1.39 -2.90 0.77", "Ti 1.29 2.85 1.16", "O -0.59 -2.84 -1.64", "Ti 1.29 -2.91 -1.25", "O 1.26 -1.03 3.09", "O 1.25 0.95 -3.17", "O 3.30 -0.91 1.56", "O 3.30 0.83 -1.66", "O -2.45 2.81 -0.84", "O -2.44 -2.88 0.75", "Ti -0.59 -0.97 3.68", "Ti -2.49 2.81 1.15", "Ti -0.59 0.89 -3.79", "O -2.36 -1.01 3.04", "Ti -2.49 -2.88 -1.24", "O -2.35 0.93 -3.12", "O -0.55 0.92 3.95", "O -0.55 -1.00 -4.05", "O 1.31 2.83 3.11", "O 3.18 2.70 1.53"]}, "warnings_in_any_run_including_those_set_aside": {"cutoff_below_recommended": "The cutoff of 420 eV is below the recommended 500 eV.", "lost_moment": "An atom or the cell lost its initial magnetic moment.", "changed_spin": "The magnetic moment of an atom or the cell changed by 0.1 Bohr magnetons between two SCF runs.", "barrier_in_doubt": "The path is highest at an end point, so it has no barrier, to the accuracy of force_tolerance.", "neb_end_point": "The first end point is at least 0.575 eV higher than another geometry on the same side of the energy maximum, so the barrier from this end point is underestimated."}, "run_times": ["a first look at one charge, with several r²SCAN relaxations side by side, in our DFT code (97 atoms): 418 s on 16 vCPUs (AMD EPYC).", "a stretch of the search, which is many r²SCAN relaxations and elastic bands, in our DFT code, 4 runs (97 to 217 atoms): 89 to 6,571 s each on 16 vCPUs (AMD EPYC).", "r²SCAN single point, in our DFT code, 2 runs (97 atoms): 20 to 33 s each on 16 vCPUs (AMD EPYC).", "r²SCAN single point, at the higher cutoff and on the finer mesh, in our DFT code, 2 runs (217 atoms): 212 to 248 s each on 16 vCPUs (AMD EPYC).", "relaxations in r²SCAN and then in HSE06, in our DFT code (97 atoms): 119 s on 16 vCPUs (AMD EPYC).", "elastic bands in r²SCAN and then in HSE06, with their ends' relaxations, in our DFT code (97 atoms): 412 s on 16 vCPUs (AMD EPYC).", "HSE06 single point, in our DFT code (97 atoms): 64 s on 16 vCPUs (AMD EPYC).", "r²SCAN single points that test a closed shell against spin-polarised states, in our DFT code, 3 runs (97 to 217 atoms): 54 to 274 s each on 16 vCPUs (AMD EPYC)."]}